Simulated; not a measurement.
{"formula": "ZnSnSbAs", "space_group": "R3m", "property": "effective masses", "method": {"name": "r²SCAN+rVV10 without spin–orbit coupling or phonons, as the bare bands' conductivity masses, averaged over each edge's carriers at 300 K", "program": "The DFT code and BoltzTraP2 26.3.1"}, "notes": ["A carrier's mass is the harmonic mean over directions.", "The distance to the next band is the least at one k-point, among the states within 0.1 eV of the edge.", "Spin–orbit coupling on its heavy atoms can change the masses markedly.", "Spin–orbit coupling splits a degenerate valence top, and can make the holes' density-of-states mass lighter.", "Coordinates of k are in the reciprocal axes of the conventional cell.", "The remaining notes are on the crystal's structure and ground state.", "With spin–orbit coupling a gap in r²SCAN+rVV10 is usually too narrow, so it needn't be nearer the real one than the gap without."], "caution": "Some of these results are doubtful; see the notes after them.", "values": {"electron_mass_mₑ": 0.17, "electron_masses_by_direction_mₑ": {"in the ab plane": 0.19, "along c": 0.14}, "electron_density_of_states_mass_mₑ": 0.44, "effective_density_of_conduction_states_at_300_K_per_cm3": 7.4e+18, "conduction_bottom_at": "zone-boundary point k = (0, 0.5, 1)", "distance_to_the_next_conduction_band_eV": 0.82, "hole_mass_mₑ": 0.24, "hole_masses_by_direction_mₑ": {"in the ab plane": 0.18, "along c": 0.82}, "hole_density_of_states_mass_mₑ": 0.7, "effective_density_of_valence_states_at_300_K_per_cm3": 1.5e+19, "valence_top_at": "Γ", "distance_to_the_next_valence_band_eV": 0.0}, "structure": {"cell": {"a": 4.262, "c": 21.247}, "sites": [["Zn", "3a", 0, 0, 0], ["Sn", "3a", 0, 0, 0.4716], ["Sb", "3a", 0, 0, 0.8685], ["As", "3a", 0, 0, 0.3502]], "relaxed_in": "r²SCAN+rVV10", "starting_structure": "a calculated one from the Alexandria database"}, "ground_state": {"method": "r²SCAN+rVV10", "program": "dft", "energy_above_hull_meV_per_atom": 40, "magnetic_order": "none"}, "notes_on_the_results": {"notes": ["Two bands meet at the valence top.", "The gap of these bands, 0.10 eV, is well under HSE06's with spin–orbit coupling, 0.24, so a light band's mass is probably too light.", "The remaining notes are on the crystal's structure and ground state.", "In r²SCAN+rVV10, a gap as narrow as this crystal's is often half the real one, or less."], "on_the_method": {"known_error": "These bands' gap is far from HSE06's, which our tests don't cover, and a light band's mass can then be off by a factor of two or more."}}, "run_times": {"this_property": ["r²SCAN+rVV10 single point with band energies, 6 runs (4 atoms, 242 k-points): from 15 s (bands at 58 k-points) to 42 s (bands at 251 k-points) on 4 vCPUs, summing to 3.4 min.", "BoltzTraP2, band interpolation and Boltzmann transport (4 atoms, 3 bands, 717 irreducible k-points): 34 s on 4 vCPUs (Intel Xeon).", "Together these used 16 vCPU-minutes."]}}